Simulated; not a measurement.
{"material": "amorphous SiO₂/largely crystalline HfO₂ with an oxide layer of 75% W and 25% Mo", "family": "dipole layers between amorphous silica and largely crystalline hafnia", "design": {"dopant": "W", "codopant": "Mo", "share": 25}, "added_cations_1e14_per_cm2": {"Mo": 1.81, "W": 5.44}, "method": "Learned potentials made this structure. NEP89 quenched the two films, and PET-MAD relaxed them, and then, with every mass set to 25 u, melted the middle of the stack at 5000 K, held it at 3200 K for 4.5 ps, cooled it to 1400 K in 9 ps and then to 100 K, and relaxed it. r²SCAN at 500 eV (PAW, Γ point, dipole correction) then relaxed it for up to 12 steps, towards 0.12 eV/Å. Atoms tagged 0 stayed where the potentials put them, and those tagged 2 moved as one body. The undoped stacks' and crystalline oxides' values were calculated beforehand in the DFT code, with the same PAW files. A threshold shift is the vacuum step of a blank, which is the same stack with a layer of HfO₂, less this stack's.", "check_against_measurements": "This method missed its check: for six elements, differences between mean shifts were 0.32 V off, where 0.25 was allowed and predicting no change gives 0.44. That supports a large change's direction, and not its size. The other quantities are unchecked. No measured shift was compared for Mo. No measured shift was compared for W.", "limits": "There is no silicon channel, gate metal or fixed charge, and the layer was put at the interface by hand. The potentials have no explicit long-range electrostatics. PET-MAD's energies favour large dipoles more than r²SCAN's do, so it probably exaggerates differences between layers. The slab's free faces can set its gap. The melt's height is fixed by an assumed volume for each oxide, which the added thickness mostly repeats.", "note": "This is one small glass. Its step scatters from glass to glass by 0.6 to 1.2 V, depending on the layer, so only the mean of many is a prediction. A state's shares are as the DFT code divides it among the atoms, and another division would give other shares.", "zero_of_the_shifts": "The blank only adds HfO₂ to HfO₂, which should shift nothing, yet its vacuum step lies 0.26 ± 0.05 V from that of the stack with no layer, for an unknown cause. So the zero of these shifts is unsure by about that much, and those from the blank were mostly more negative than the measured ones. This layer's mean shift is negative from the blank and positive from the stack with no layer, so the calculation doesn't show which way it moves a threshold.", "threshold_shift_of_all_cells_V": {"mean": -0.197, "standard_error": 0.074, "cells": 125, "mean_from_the_stack_with_no_layer": 0.069}, "r2SCAN": {"vacuum_step_hafnia_less_silica_eV": -1.276, "slab_gap_eV": 2.908, "highest_filled_state_shares": {"O": 0.95, "Si": 0.0, "Hf": 0.04, "Mo": 0.0, "W": 0.0}, "lowest_empty_state_shares": {"O": 0.38, "Si": 0.0, "Hf": 0.02, "Mo": 0.34, "W": 0.25}, "threshold_shift_V": -0.152, "largest_force_left_eV_per_angstrom": 0.406, "dopants": {"Mo": {"effective_coordination_number": 3.51, "oxygen_bond_angstrom": 1.764, "share_of_its_oxygens_on_Si": 0.25, "share_of_its_oxygens_on_Hf": 0.12}, "W": {"effective_coordination_number": 4.59, "oxygen_bond_angstrom": 1.838, "share_of_its_oxygens_on_Si": 0.08, "share_of_its_oxygens_on_Hf": 0.54}}, "Si_O_Si_bridges": 46, "oxygens_on_one_Si": 4, "O_O_bonds": 0}, "structure_from_the_learned_potentials": {"cell_angstrom": [10.5, 10.5, 31.0], "elements": "O Si Si Si O O O Si O O O Si Si O Si O Si Si Si O Si O O Si O O O Si Si O O O O O Si O O Si O O Si O O O O Si O O Si O O O O Si O Si O O O Si Si O O Si O O O O O O O O O O O O O O O Hf O O O Hf O O O Hf O O Hf O Hf O O O O Hf O O O Hf O O Hf O O Hf Hf Hf O O O Hf O Hf O O O O O Hf Hf Hf Hf O O O Hf Hf O O Hf O O O Hf Hf Hf O Hf O O O O O O O O O O O O O O Mo W O O O O W O W O W W O O O O O O W O Mo", "tags": "00111100000110111001000110100110001110100111110011010100111110001101111012212111111212121221211121122221122121122121221212122111122212221121222111111111111111111111111111111111", "positions_angstrom": [[3.377, 3.662, 5.975], [4.443, 4.417, 6.959], [7.167, 6.585, 9.132], [3.78, 1.555, 14.111], [7.596, 7.042, 12.289], [1.462, 6.784, 12.15], [4.053, 10.207, 8.424], [3.452, 9.07, 7.421], [10.32, 10.194, 5.789], [0.429, 7.787, 7.072], [9.6, 4.135, 7.287], [3.366, 9.462, 12.306], [4.7, 0.268, 9.793], [0.727, 4.237, 5.332], [4.57, 4.283, 12.63], [3.712, 0.109, 13.375], [0.846, 8.095, 11.41], [1.226, 7.245, 8.42], [0.24, 4.218, 8.405], [1.901, 6.692, 14.73], [5.361, 7.169, 6.904], [0.87, 9.965, 8.244], [9.397, 2.346, 5.298], [8.312, 8.204, 11.392], [0.798, 1.229, 10.062], [4.699, 8.564, 6.517], [8.122, 1.966, 10.899], [9.644, 3.925, 5.7], [10.428, 0.563, 8.919], [1.813, 9.36, 11.775], [9.026, 10.494, 9.489], [4.219, 6.012, 6.836], [7.773, 5.666, 7.931], [6.551, 6.678, 5.912], [1.279, 2.342, 11.092], [4.061, 1.745, 9.985], [9.892, 3.749, 9.714], [0.819, 9.331, 6.744], [4.354, 2.827, 13.27], [2.749, 7.837, 8.259], [1.814, 3.294, 6.178], [8.186, 7.645, 9.837], [1.982, 1.797, 12.406], [2.348, 1.866, 14.86], [6.03, 4.95, 12.866], [2.646, 6.698, 13.255], [6.019, 4.172, 6.566], [0.948, 5.666, 8.517], [7.761, 0.423, 10.417], [6.318, 0.455, 9.676], [9.992, 1.498, 7.666], [9.836, 8.361, 11.892], [1.41, 1.772, 5.768], [3.722, 3.321, 9.894], [2.364, 9.515, 6.293], [7.235, 5.285, 6.422], [3.612, 7.993, 13.004], [2.134, 3.459, 10.309], [0.723, 7.818, 9.835], [9.085, 3.271, 11.056], [7.139, 5.539, 11.862], [4.112, 3.984, 8.484], [5.928, 7.349, 8.431], [10.37, 1.303, 6.084], [6.629, 5.627, 10.317], [10.42, 2.849, 11.922], [1.483, 3.366, 7.776], [7.656, 9.702, 11.5], [4.313, 9.767, 11.011], [8.38, 4.48, 11.817], [3.426, 5.303, 13.146], [8.346, 4.826, 5.305], [5.873, 2.857, 17.785], [3.362, 5.35, 23.884], [10.361, 0.099, 23.881], [5.135, 1.464, 22.056], [6.861, 7.877, 23.694], [5.044, 3.988, 21.728], [3.244, 4.225, 19.835], [3.367, 8.194, 21.627], [5.124, 6.702, 22.036], [1.577, 1.558, 22.054], [3.341, 9.554, 20.114], [10.362, 3.876, 25.27], [1.664, 9.426, 21.92], [8.61, 2.582, 25.642], [8.731, 1.507, 21.81], [1.612, 1.212, 24.164], [2.46, 4.555, 16.406], [5.111, 7.834, 25.65], [3.362, 3.874, 25.267], [10.264, 5.111, 20.758], [5.113, 1.211, 24.164], [0.404, 7.66, 19.795], [1.549, 6.9, 22.052], [6.82, 4.259, 20.066], [3.36, 2.623, 23.681], [8.348, 0.094, 20.267], [3.496, 1.574, 20.106], [1.615, 5.022, 25.701], [3.362, 0.096, 23.878], [8.612, 6.468, 24.181], [1.611, 2.582, 25.635], [8.474, 4.014, 21.855], [1.698, 5.65, 20.396], [8.612, 10.278, 25.698], [10.362, 5.352, 23.889], [6.818, 8.066, 21.593], [10.361, 9.131, 25.277], [1.809, 0.389, 20.349], [6.468, 7.815, 17.665], [5.112, 2.581, 25.636], [10.354, 2.627, 23.683], [2.103, 3.273, 18.25], [5.112, 5.021, 25.7], [10.465, 8.415, 21.7], [10.353, 7.878, 23.695], [8.609, 7.835, 25.656], [6.802, 1.423, 20.068], [6.86, 2.625, 23.682], [6.853, 6.621, 20.17], [8.611, 1.215, 24.167], [6.816, 2.781, 21.545], [5.114, 6.463, 24.178], [6.863, 3.874, 25.269], [8.55, 9.238, 21.797], [5.116, 9.239, 21.901], [8.864, 5.813, 18.671], [5.086, 0.157, 20.369], [3.362, 9.13, 25.273], [6.864, 5.35, 23.886], [1.613, 10.277, 25.695], [10.397, 3.091, 21.454], [5.111, 10.277, 25.696], [1.609, 7.835, 25.648], [8.614, 5.023, 25.702], [5.058, 5.476, 20.317], [3.324, 2.91, 21.592], [6.862, 9.129, 25.276], [1.689, 4.128, 21.839], [1.612, 6.464, 24.178], [6.863, 0.097, 23.881], [3.359, 7.875, 23.693], [8.61, 6.686, 21.863], [8.943, 9.58, 18.273], [0.475, 3.958, 14.294], [0.543, 7.836, 17.084], [6.826, 0.45, 16.612], [0.323, 3.005, 17.266], [3.076, 7.162, 17.102], [1.291, 5.297, 18.43], [4.97, 0.113, 18.305], [5.056, 5.672, 18.23], [4.88, 1.409, 15.278], [9.132, 3.469, 19.383], [4.908, 6.87, 16.937], [0.121, 8.919, 18.421], [1.004, 2.363, 19.759], [3.344, 2.036, 17.38], [3.404, 6.786, 20.176], [5.204, 5.956, 15.568], [9.481, 4.18, 17.656], [8.185, 3.706, 16.688], [8.362, 5.339, 20.383], [7.988, 8.676, 15.287], [1.56, 6.063, 16.444], [6.772, 9.152, 16.383], [4.495, 4.133, 11.027], [1.347, 10.19, 18.292], [10.329, 5.493, 16.39], [6.763, 9.396, 20.038], [10.363, 10.1, 20.306], [9.996, 1.366, 14.383], [5.107, 1.487, 17.136], [5.188, 8.704, 15.686], [0.8, 2.34, 13.929]]}, "structure_after_r2SCAN": {"cell_angstrom": [10.5, 10.5, 31.0], "elements": "O Si Si Si O O O Si O O O Si Si O Si O Si Si Si O Si O O Si O O O Si Si O O O O O Si O O Si O O Si O O O O Si O O Si O O O O Si O Si O O O Si Si O O Si O O O O O O O O O O O O O O O Hf O O O Hf O O O Hf O O Hf O Hf O O O O Hf O O O Hf O O Hf O O Hf Hf Hf O O O Hf O Hf O O O O O Hf Hf Hf Hf O O O Hf Hf O O Hf O O O Hf Hf Hf O Hf O O O O O O O O O O O O O O Mo W O O O O W O W O W W O O O O O O W O Mo", "tags": "00111100000110111001000110100110001110100111110011010100111110001101111012212111111212121221211121122221122121122121221212122111122212221121222111111111111111111111111111111111", "positions_angstrom": [[3.377, 3.662, 5.975], [4.443, 4.417, 6.959], [7.185, 6.604, 9.128], [4.122, 1.482, 14.19], [7.714, 7.054, 12.284], [1.542, 6.878, 12.362], [4.053, 10.207, 8.424], [3.452, 9.07, 7.421], [10.32, 10.194, 5.789], [0.429, 7.787, 7.072], [9.6, 4.135, 7.287], [3.535, 9.474, 12.264], [4.764, 0.289, 9.745], [0.727, 4.237, 5.332], [4.689, 4.257, 12.636], [3.922, 0.107, 13.345], [0.957, 8.118, 11.47], [1.226, 7.245, 8.42], [0.24, 4.218, 8.405], [2.544, 6.882, 14.875], [5.361, 7.169, 6.904], [0.87, 9.965, 8.244], [9.397, 2.346, 5.298], [8.395, 8.228, 11.372], [0.785, 1.232, 10.087], [4.699, 8.564, 6.517], [8.195, 1.952, 10.929], [9.644, 3.925, 5.7], [10.428, 0.563, 8.919], [1.958, 9.376, 11.799], [9.036, 10.477, 9.471], [4.219, 6.012, 6.836], [7.773, 5.666, 7.931], [6.551, 6.678, 5.912], [1.302, 2.329, 11.134], [4.095, 1.74, 9.952], [9.918, 3.734, 9.715], [0.819, 9.331, 6.744], [4.552, 2.819, 13.352], [2.749, 7.837, 8.259], [1.814, 3.294, 6.178], [8.227, 7.661, 9.816], [2.067, 1.772, 12.422], [2.713, 1.776, 14.98], [6.124, 4.97, 12.866], [2.886, 6.749, 13.27], [6.019, 4.172, 6.566], [0.948, 5.666, 8.517], [7.798, 0.433, 10.412], [6.377, 0.496, 9.63], [9.992, 1.498, 7.666], [9.924, 8.439, 11.839], [1.41, 1.772, 5.768], [3.754, 3.31, 9.901], [2.364, 9.515, 6.293], [7.235, 5.285, 6.422], [3.862, 7.987, 12.863], [2.176, 3.438, 10.34], [0.851, 7.76, 9.904], [9.159, 3.264, 11.085], [7.225, 5.562, 11.856], [4.112, 3.984, 8.484], [5.928, 7.349, 8.431], [10.37, 1.303, 6.084], [6.667, 5.662, 10.332], [10.481, 2.876, 11.971], [1.483, 3.366, 7.776], [7.687, 9.706, 11.487], [4.443, 9.784, 10.963], [8.447, 4.493, 11.805], [3.543, 5.294, 13.109], [8.346, 4.826, 5.305], [6.857, 3.115, 17.122], [4.656, 5.836, 24.082], [11.654, 0.585, 24.078], [6.429, 1.941, 22.231], [8.154, 8.363, 23.891], [6.312, 4.473, 21.913], [4.51, 4.672, 19.992], [4.675, 8.663, 21.82], [6.405, 7.196, 22.223], [2.883, 2.016, 22.254], [4.655, 10.01, 20.293], [11.655, 4.362, 25.467], [2.98, 9.893, 22.122], [9.903, 3.068, 25.839], [10.01, 1.981, 22.024], [2.905, 1.698, 24.361], [3.437, 4.792, 16.489], [6.404, 8.32, 25.847], [4.656, 4.36, 25.464], [11.534, 5.55, 20.971], [6.406, 1.698, 24.361], [1.657, 8.101, 20.009], [2.831, 7.367, 22.24], [8.094, 4.721, 20.266], [4.653, 3.109, 23.878], [9.649, 0.566, 20.43], [4.79, 2.039, 20.27], [2.909, 5.508, 25.898], [4.655, 0.582, 24.075], [9.905, 6.954, 24.378], [2.904, 3.068, 25.832], [9.722, 4.515, 22.119], [2.966, 6.104, 20.586], [9.905, 10.765, 25.895], [11.656, 5.838, 24.086], [8.103, 8.57, 21.782], [11.654, 9.618, 25.474], [3.11, 0.825, 20.55], [7.715, 8.061, 17.171], [6.405, 3.067, 25.833], [11.647, 3.113, 23.88], [3.344, 3.657, 18.447], [6.405, 5.507, 25.897], [11.763, 8.904, 21.909], [11.646, 8.365, 23.892], [9.902, 8.322, 25.853], [8.098, 1.904, 20.235], [8.153, 3.111, 23.879], [8.142, 7.094, 20.374], [9.904, 1.701, 24.364], [8.097, 3.24, 21.737], [6.407, 6.95, 24.375], [8.156, 4.36, 25.466], [9.837, 9.722, 21.979], [6.419, 9.736, 22.073], [10.083, 6.11, 18.908], [6.39, 0.642, 20.505], [4.655, 9.616, 25.47], [8.157, 5.836, 24.083], [2.906, 10.763, 25.892], [11.67, 3.53, 21.662], [6.404, 10.763, 25.893], [2.902, 8.322, 25.845], [9.907, 5.509, 25.899], [6.332, 5.954, 20.506], [4.604, 3.37, 21.771], [8.155, 9.616, 25.473], [2.98, 4.594, 22.023], [2.905, 6.951, 24.375], [8.156, 0.583, 24.078], [4.653, 8.361, 23.89], [9.91, 7.175, 22.06], [10.28, 10.068, 18.498], [0.952, 3.984, 14.388], [1.731, 8.18, 17.295], [7.543, 0.499, 16.16], [1.512, 3.307, 17.575], [4.255, 7.308, 17.032], [2.528, 5.715, 18.611], [6.278, 0.623, 18.422], [6.322, 6.138, 18.408], [5.291, 1.225, 15.254], [10.408, 3.753, 19.744], [6.066, 6.976, 16.867], [1.408, 9.332, 18.615], [2.308, 2.788, 19.986], [4.356, 2.282, 17.502], [4.671, 7.237, 20.376], [6.321, 5.784, 15.733], [10.631, 4.403, 17.98], [9.326, 3.774, 17.123], [9.632, 5.802, 20.659], [8.781, 8.926, 14.555], [2.569, 6.323, 16.636], [7.61, 9.246, 15.756], [4.58, 4.059, 11.042], [2.678, 10.552, 18.495], [11.349, 5.72, 16.658], [8.062, 9.865, 20.197], [11.671, 10.562, 20.515], [10.329, 1.482, 14.625], [6.02, 1.647, 16.972], [6.014, 8.564, 15.327], [1.171, 2.338, 14.076]]}, "run_times": ["melt and quench of 2 cells with the learned potential PET-MAD, 64 runs (176 atoms): 2,081 to 5,469 s each on 4 vCPUs (AMD EPYC, Intel Xeon).", "r²SCAN relaxation, 127 runs (176 atoms): 154 to 815 s each on 16 vCPUs (AMD EPYC, Intel Xeon).", "HSE06 single point, 4 runs (176 atoms): 682 to 804 s each on 16 vCPUs (AMD EPYC, Intel Xeon)."]}